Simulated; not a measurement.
{"formula": "Ca2HgO2Cl2", "space_group": "C2/m", "property": "band gap under pressure", "method": {"name": "r²SCAN, from cells of slightly less and more volume with the shape and atoms relaxed, at 0 K", "program": "dft", "known_error": "In our tests of r²SCAN on nine mostly stiff crystals without moments, the gap's dE/d ln V was on average 1.0 eV from the measured one and its dE/dP 7 meV per GPa, though a soft crystal's error per GPa can be many times that."}, "notes": ["The slopes leave out spin–orbit coupling, which can change them.", "The remaining notes are on the crystal's structure and ground state.", "The gap in r²SCAN is typically 20 to 30% too narrow, by our tests."], "structure": {"cell": {"a": 12.668, "b": 3.777, "c": 6.739, "beta": 115.73}, "sites": [["Ca", "4i", 0.2344, 0, 0.771], ["Hg", "2a", 0, 0, 0], ["O", "4i", 0.1657, 0, 0.0345], ["Cl", "4i", 0.3842, 0, 0.5602]], "relaxed_in": "r²SCAN", "starting_structure": "a calculated one, made by putting other elements into a structure from the Materials Project or the Crystallography Open Database and relaxing it with the learned potential PET-OMat"}, "values": {"gap_slope_with_pressure_meV_per_GPa": 63.2, "gap_slope_with_log_volume_eV": -2.9, "least_direct_gap_slope_with_log_volume_eV": -2.7, "hydrostatic_bulk_modulus_GPa": 45.9}, "ground_state": {"method": "r²SCAN", "program": "dft", "energy_above_hull_meV_per_atom": 0, "band_gap_eV": 3.88, "band_gap_with_spin_orbit_eV": 3.83, "magnetic_order": "none"}, "notes_on_the_results": {"notes": ["With 2% less and more volume (steps of 0.02 in ln V), and the shape and atoms relaxed, the pressure changes by +0.98 and −0.86 GPa, which is a bulk modulus of 45.9 GPa. Each 1% of volume changes a by 0.28%, b by 0.32% and c by 0.14%, and the angles too.", "The r²SCAN gap changes by +56 meV when squeezed and by −60 meV when stretched, so dE/d ln V is −2.90 eV and dE/dP is 63.2 meV per GPa.", "The least direct gap changes by +52 meV when squeezed and by −56 meV when stretched, so its dE/d ln V is −2.70 eV and its dE/dP is 58.7 meV per GPa."]}, "run_times": {"this_property": ["r²SCAN relaxation in a fixed cell, 9 runs (7 atoms, 288 k-points): from 4 s (2 steps) to 11 s (4 steps) on 16 vCPUs, summing to 74 s.", "r²SCAN single point with band energies, 3 runs (7 atoms, bands at 74 k-points): from 13 s (72 k-points) to 14 s (60 k-points) on 4 vCPUs (Intel Xeon), summing to 41 s.", "Together these used 22 vCPU-minutes."]}}